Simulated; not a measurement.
{"formula": "BaCaCrF7", "space_group": "P2_1/c", "property": "refractive index and optical absorption", "method": {"name": "r²SCAN+U by independent particles, moved to HSE06's gap, without excitons, local fields, phonons or spin–orbit coupling", "program": "dft", "known_error": "We have no test on magnets, and in our tests on 54 other crystals with direct gaps over 1.2 eV, it missed the refractive index measured below the gap by 3% on average."}, "notes": ["In a magnet one shift for all transitions is crude, and those within an ion's own shell, which colour many such crystals, are missing.", "The onsets share the error of HSE06's gap. In our tests on 44 magnetic insulators of 3d metals, HSE06 missed the measured gap, mostly an edge of absorption, by 0.7 eV on average, and was usually too wide.", "Coordinates of k are in the reciprocal axes of the conventional cell.", "The remaining notes are on the crystal's structure and ground state.", "In our tests on five chlorides and bromides, the gap in r²SCAN with a U was up to 1.5 eV too narrow. We have tested no fluoride, whose gap may be several eV too narrow.", "r²SCAN+U can choose the wrong magnetic order, or give one to a crystal that really has none."], "caution": "The crystal's structure or ground state is in some doubt; see the notes after the results.", "structure": {"cell": {"a": 5.523, "b": 10.86, "c": 9.451, "beta": 91.92}, "sites": [["Ba", "4e", 0.2308, 0.1527, 0.4804], ["Ca", "4e", 0.2163, 0.5767, 0.3615], ["Cr", "4e", 0.3087, 0.6545, 0.6995], ["F", "4e", 0.0268, 0.7325, 0.7745], ["F", "4e", 0.1079, 0.5257, 0.1443], ["F", "4e", 0.1474, -0.0179, 0.1093], ["F", "4e", 0.2288, 0.7383, 0.5273], ["F", "4e", 0.4078, 0.1041, 0.8986], ["F", "4e", 0.3995, 0.5572, 0.8589], ["F", "4e", 0.4983, 0.7091, 0.2724]], "relaxed_in": "r²SCAN+U (U = 1 eV on Cr)", "starting_structure": "a calculated one from the Materials Project"}, "values": {"refractive_index_at_long_wavelengths": 1.52, "electronic_permittivity": 2.32, "refractive_index_at_589_nm": 1.53, "refractive_index_at_589_nm_by_polarisation": {"at 23° from a": 1.52, "along b": 1.53, "at 25° from c": 1.54}, "birefringence_at_long_wavelengths": 0.02, "birefringence_at_589_nm": 0.021, "abbe_number": 83, "onset_of_direct_absorption_at_1_per_μm_eV": 6.09, "onset_above_band_gap_eV": 0.29, "onset_of_direct_absorption_at_10_per_μm_eV": 8.54, "direct_absorption_at_589_nm_per_μm": 0, "efficiency_of_an_ideal_solar_cell_0.5_μm_thick_by_direct_absorption_percent": 0.0}, "ground_state": {"method": "r²SCAN+U", "program": "dft", "energy_above_hull_meV_per_atom": 32, "magnetic_order": "ferromagnetic", "kind_of_order_is_decided_in_this_method": false}, "notes_on_the_results": {"notes": ["Every transition is moved up by 1.76 eV, which makes the least direct gap 5.80 eV, as in HSE06. That is also its band gap, to within 0.02 eV.", "The transition across r²SCAN+U's least direct gap, at the zone-boundary point k = (0.5, 0, 0), is forbidden or nearly so: its Kane energy 2|p|²/m is under 0.01 eV. The first transition at that point whose mean Kane energy is 1 eV or more lies 2.99 eV higher.", "Some polarisation reaches 1 per μm at 5.97 eV, and at 6.10 eV all of them do, a spread of 0.13 eV. The first polarisation lies at 20° from a and the last at 38° from c, 30° apart. In between, the strongest absorption falls back to 1.1 per μm, at 6.06 eV.", "Up to 13 eV, the mean ε₂, smoothed by 0.1 eV, has peaks of 1.4 at 8.9 eV and 2.6 at 10.0 eV.", "The remaining notes are on the crystal's structure and ground state.", "The crystal's relaxation moved far from the starting structure.", "Another structure of this formula, one from the Materials Project in space group P2/c, lies 31 meV per atom below the crystal.", "The magnetic order is undecided, since the lowest states are too close to rank with confidence.", "The gap depends on the order: in r²SCAN+U and on the same k-points, another state, with opposed spins and no net moment, has a gap that is 0.06 eV wider."]}, "run_times": {"this_property": ["HSE06 single point with band energies (40 atoms, 12 k-points, bands at 7 k-points, spin-polarised): 85 s on 32 vCPUs (Intel Xeon).", "r²SCAN+U single point with independent-particle optics (40 atoms, 72 k-points, 353 bands, k·p interpolation between the k-points, spin-polarised): 4.0 min on 16 vCPUs (Intel Xeon).", "r²SCAN+U single point with independent-particle optics (40 atoms, 72 k-points, 1 k-point for the optics, 129 empty bands, spin-polarised): 2.4 min on 16 vCPUs (Intel Xeon).", "Together these used 2.5 vCPU-hours."]}}